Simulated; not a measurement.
{"formula": "PrCrO4", "space_group": "I4_1/amd", "property": "band gap and magnetic moments under pressure", "method": {"name": "r²SCAN+U (U = 1 eV on Cr), from cells of slightly less and more volume with the shape and atoms relaxed, at 0 K", "program": "our DFT code", "known_error": "In our tests of r²SCAN on nine mostly stiff crystals without moments, the gap's dE/d ln V was on average 1.0 eV from the measured one and its dE/dP 7 meV per GPa, though a soft crystal's error per GPa can be many times that, and those tests say nothing of a magnet's slopes; none of those tests used our PAW files with 4f in the core."}, "notes": ["With 4f held in the core, the band edges are those of the other electrons, and the real crystal may have a 4f level between them.", "The remaining notes are on the crystal's structure and ground state.", "Pr is calculated as trivalent, with its 4f electrons held in the core, so their moment and levels are left out. Its PAW file is pslibrary's, regenerated with an added f projector that was set by agreement with VASP.", "Pr's filled 4f level can really lie above the anions' bands, and narrow the gap greatly.", "r²SCAN+U can choose the wrong magnetic order, or give one to a crystal that really has none."], "caution": "Some of these results are doubtful; see the notes after them.", "structure": {"origin_choice": 2, "cell": {"a": 7.38, "c": 6.451}, "sites": [["Pr", "4a", 0, 0.75, 0.125], ["Cr", "4b", 0, 0.25, 0.375], ["O", "16h", 0, 0.074, 0.2056]], "relaxed_in": "r²SCAN+U (U = 1 eV on Cr)", "starting_structure": "a measured one from the Crystallography Open Database"}, "values": {"gap_slope_with_pressure_meV_per_GPa": 0.8, "gap_slope_with_log_volume_eV": -0.1, "least_direct_gap_slope_with_log_volume_eV": -0.1, "log_moment_slope_with_log_volume": 0.19, "hydrostatic_bulk_modulus_GPa": 119}, "ground_state": {"method": "r²SCAN+U", "program": "our DFT code", "energy_above_hull_meV_per_atom": 1, "band_gap_eV": 0.47, "magnetic_order_without_4f_moments": "antiferromagnetic"}, "notes_on_the_results": {"notes": ["With 2% less and more volume (steps of 0.02 in ln V), and the shape and atoms relaxed, in the same magnetic order, the pressure changes by +2.52 and −2.24 GPa, which is a bulk modulus of 119 GPa. Each 1% of volume changes a by 0.42% and c by 0.16%.", "The r²SCAN+U gap changes by +2 meV when squeezed and by −2 meV when stretched, so dE/d ln V is −0.10 eV and dE/dP is 0.8 meV per GPa.", "The gap stays direct, so the least direct gap has nearly the same slope.", "The integral of the spin density's size, which is 0.20 μB per atom, changes by −0.38% when squeezed and by +0.37% when stretched, so d ln m/d ln V is 0.19.", "Its elastic constants didn't settle whether the structure is mechanically stable, and these results are for it with its symmetry kept.", "A slope of under 1 eV in the volume is within the method's error, so even its sign is unsure.", "The remaining notes are on the crystal's structure and ground state.", "In our tests on oxides of tetravalent or pentavalent Cr, so narrow a gap in r²SCAN with a U was typically a quarter of HSE06's. So it may be several times too narrow, though the only one that we could set against measurement was too wide."]}, "run_times": {"this_property": ["Our DFT code, r²SCAN+U relaxation in a fixed cell, 5 runs (12 atoms, 6×6×6 k-mesh, spin-polarised): from 18 s (2 steps) to 26 s (4 steps) on 16 vCPUs (AMD EPYC), summing to 1.9 min.", "Our DFT code, r²SCAN+U single point with band energies, 3 runs (12 atoms, 6×6×6 k-mesh, bands at 38 k-points, spin-polarised): 13 to 18 s each on 16 vCPUs (AMD EPYC), summing to 44 s.", "Together these used 41 vCPU-minutes."]}}